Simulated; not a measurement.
{"property": "adsorption energy", "adsorbate": "SiMe3(NMe2)", "adsorbate_name": "(dimethylamino)trimethylsilane", "adsorbate_formula": "C5H15NSi", "surface": "Ir(111), with a quarter layer of O in fcc hollows (2×2)", "series": ["Adsorption of trimethylsilyl compounds, Me3SiX, on Ir(111), with a quarter layer of O in fcc hollows (2×2), changing the group X", "Adsorption of SiMe3(NMe2) on metals with adsorbed O, changing the metal, with its usual cover of O"], "definition": "The energy of the slab with one adsorbate, less those of the relaxed clean slab and the free adsorbate, so that a negative one means binding. It has no zero-point, thermal or spin–orbit term.", "method": "Plane-wave PAW DFT, with a dipole correction and Gaussian smearing of 0.2 eV, extrapolated to none. r²SCAN+rVV10 relaxed the slabs at a cutoff of 570 eV with a shifted 2×2 mesh, and their energies are single points with a shifted 3×3 mesh. rev-vdW-DF2 and vdW-DF2 each relaxed the lowest structure and its references again, with no search of its own (so a looser form may be lower in it) and with the slab scaled to its own lattice, at 510 eV (570 for vdW-DF2). The free adsorbate is in a box, at Γ with 0.01 eV of smearing, relaxed from a conformer that the learned potential OrbMol chose. The DFT code's cutoffs are the middle of a smooth edge, and its single points have its search for lower electronic states. The slab's runs have no spin.", "slab": "The slab was cut from the bulk crystal, with 4 atomic layers. The lowest 2 are held at the bulk's places. Its cell has 64 Ir and 4 O, and one adsorbate on one side, which is 0.98 per nm².", "search": "The learned potential PET-MAD with D3 and another learned potential proposed poses from 240 starts and 48 further moves. DFT took a few steps in 13 trials, and went on to relax 5. The search was for the whole molecule, and didn't look for its reactions, whose products may lie much lower. Starts were put in contact, so a barrier may lie between the gas and a structure here.", "known_errors": "This sort of face wasn't checked against measurements. On others r²SCAN+rVV10 mostly bound small adsorbates too strongly, with mean errors of 23% for atoms, radicals and CO on bare metals, 31% for other molecules there and 41% on bare conducting compounds. Against the RPA on its own structures, on Cu, Ru, Mo and TiN, r²SCAN+rVV10 bound molecules more strongly by 0.42 eV on average (44%, in 38 cases), and atoms and radicals by 0.45 eV (12%, in 17). rev-vdW-DF2 did so by 21% and 13%. In 70 random cases, two searches that were at least as thorough as this one differed by over 0.05 eV in five (by up to 1.2 eV, or about 50%), and in a sixth only one of them found a minimum with the molecule whole. So a lower structure is missed in a few per cent or more. In 25 cases, 1.3 to 2 times the area moved the energy by 0.02 eV on average (1%), and 0.19 at most. On ten metallic faces two more held layers moved CO's and O's energies by 0.06 eV on average (2%), and by 0.13 at most. ", "adsorption_energy_eV": {"r²SCAN+rVV10": -1.37, "rev-vdW-DF2": -1.17, "vdW-DF2": -0.88}, "agreement": "The 3 functionals agree on the sign. They span 0.49 eV, or 36% of r²SCAN+rVV10's value.", "lower_product_from_another_start": {"about": "So in r²SCAN+rVV10 the whole adsorbate is at best metastable. The barrier to this wasn't calculated and may be high, and other products may lie lower.", "binding": "It is split into C4H12NSi (bonded to the surface's Ir and O) and CH3 (bonded to the surface's O). Within the adsorbate 1 Si–C bond opened. Within the slab 2 Ir–O bonds opened.", "energy_from_the_same_zero_eV": {"r²SCAN+rVV10": -2.17, "rev-vdW-DF2": -1.83, "vdW-DF2": null}, "why_null": {"vdW-DF2": "It didn't keep this form in that functional. It is split into C4H12NSi (bonded to the surface's O) and CH3O (with O from the slab, with no bond to the surface). Within the adsorbate 1 Si–C bond opened. Within the slab 3 Ir–O bonds opened."}}, "log10_of_the_desorption_rate_per_s": {"about": "Only an estimate, which takes the binding energy for the barrier. Its prefactor of 1e16 per second is assumed, and could be off by two or three powers of ten. Each 0.1 eV of error in the energy is about another, and r²SCAN+rVV10 mostly binds too strongly, so the true rate is probably higher, and may lie outside the range. A reaction may come first.", "150 °C": {"r²SCAN+rVV10": 0, "range_over_the_functionals": [0, 6]}, "300 °C": {"r²SCAN+rVV10": 4, "range_over_the_functionals": [4, 8]}}, "in_r²SCAN+rVV10": {"geometry": {"about": "A bond here is a distance within 0.4 Å of the sum of two covalent radii, or 0.3 Å with H.", "binding": "1 of its H is bonded to 1 Ir of the surface.", "bonds_to_the_surface": {"adsorbate H (which had bonds to 1 C) to surface Ir": {"ang": [1.79], "bond_index_ICOBI": [0.19]}}, "height_of_its_lowest_C_over_the_outermost_O_ang": 1.74, "its_most_changed_bonds_free_and_adsorbed_ang": {"C–H": [[1.096, 1.236], [1.102, 1.093], [1.102, 1.095], [1.09, 1.087]], "C–N": [[1.449, 1.375], [1.449, 1.455]], "Si–N": [[1.735, 1.778]]}, "largest_move_in_the_slab_but_for_H_ang": {"Ir": 0.04}, "shortest_distance_to_its_periodic_images_ang": 5.02}, "parts_of_the_energy_eV": {"straining_the_slab": 0.03, "straining_the_adsorbate": 0.43, "between_its_periodic_images_without_the_slab": -0.01, "joining_the_two_in_those_shapes": -1.82}, "rVV10's_term_within_the_whole_eV": -0.64, "bader_charges_e": {"net_on_the_adsorbate's_atoms": 0.35, "at_its_closest_bonds_before_and_after": {"adsorbate H (which had bonds to 1 C)": [-0.01, -0.05], "surface Ir": [-0.06, -0.04]}}, "dipole_of_the_free_adsorbate_debye": 0.21, "work_function_clean_and_covered_eV": [5.76, 4.35], "d_band_centre_of_the_clean_site_from_the_fermi_level_eV": {"Ir": -2.27}, "other_relaxed_structures": [{"binding": "1 of its H is bonded to 1 Ir of the surface.", "closest_bonds": ["adsorbate H (which had bonds to 1 C) to surface Ir, 1.79 Å"], "energy_from_the_same_zero_eV": -1.32}, {"binding": "Its N is bonded to 1 Ir of the surface.", "closest_bonds": ["adsorbate N (which had bonds to 2 C and 1 Si) to surface Ir, 2.44 Å"], "energy_from_the_same_zero_eV": -1.19}], "structure": {"about": "In Å, from the slab's nearest atom, with z along the outward normal.", "cell_ang": [[10.844, 0.0, 0.0], [-5.422, 9.391, 0.0], [0.0, 0.0, 29.0]], "adsorbate": ["Si -0.74 2.35 4.35", "C -0.93 2.19 6.20", "H -0.13 1.58 6.63", "H -0.90 3.18 6.67", "H -1.89 1.74 6.48", "C 0.91 3.08 3.91", "H 0.95 4.11 4.28", "H 1.06 3.13 2.83", "H 1.75 2.54 4.34", "C -2.13 3.40 3.68", "H -1.93 3.70 2.65", "H -2.23 4.30 4.29", "H -3.09 2.88 3.69", "C 0.19 0.09 2.98", "N -0.80 0.69 3.72", "C -2.01 -0.10 3.88", "H 1.16 0.59 3.00", "H -0.09 0.13 1.78", "H 0.27 -0.99 3.11", "H -2.75 0.46 4.46", "H -1.79 -1.04 4.40", "H -2.45 -0.34 2.91"], "nearest_atoms_of_the_slab": ["Ir 0.00 0.00 0.00", "O 2.71 1.56 1.25", "O -2.71 1.56 1.23", "O 0.00 -3.13 1.25", "Ir -2.72 -0.08 0.02", "Ir 1.30 2.39 0.02", "Ir -2.71 4.69 -0.04", "Ir -1.30 2.39 0.02", "Ir -1.42 -2.33 0.03", "Ir 2.72 -0.07 0.03", "Ir 0.00 4.63 0.03", "Ir 1.42 -2.33 0.03", "O 0.00 6.25 1.25", "Ir 2.71 4.69 -0.04", "Ir -4.13 2.38 0.03", "Ir -4.02 -2.32 0.03"]}}, "as_the_other_functionals_relaxed_it": {"rev-vdW-DF2": {"lattice_longer_by_percent": 0.6, "bond_from_its_H_to_Ir_ang": 1.82}, "vdW-DF2": {"lattice_longer_by_percent": 4.0, "bond_from_its_H_to_Ir_ang": 2.0}}, "orbital_levels_from_the_vacuum_eV": {"about": "An empty level within 1.2 eV of the vacuum is left out.", "r²SCAN+rVV10": {"free_adsorbate": {"highest_filled": -4.97}}}, "runs_below": "They are those on the slab with its adsorbate, and any that ran out of memory. The references' had like inputs, and are left out with their warnings. The first steps were stopped after six on purpose, which the DFT code can call a failure.", "run_times": ["relaxations with a learned potential, and not DFT (90 atoms): 40 s on one shared H100.", "search for poses with the learned potential PET-MAD-S 1.6.0 and D3 (90 atoms): 1,496 s on 16 vCPUs (Intel Xeon).", "r²SCAN+rVV10 first steps from several poses in the DFT code, 4 runs (90 atoms): 955 to 2,518 s each on 8 vCPUs (Intel Xeon).", "r²SCAN+rVV10 relaxation, 5 runs (90 atoms): 194 to 989 s each on 8 vCPUs (AMD EPYC, Intel Xeon).", "r²SCAN+rVV10 single point, 4 runs (90 atoms): 359 to 721 s each on 8 vCPUs (AMD EPYC).", "rev-vdW-DF2 relaxation, 2 runs (90 atoms): 208 to 470 s each on 8 vCPUs (AMD EPYC, Intel Xeon).", "rev-vdW-DF2 single point, 2 runs (90 atoms): 116 to 244 s each on 8 vCPUs (AMD EPYC, Intel Xeon).", "vdW-DF2 relaxation, 2 runs (90 atoms): 706 to 1,232 s each on 8 vCPUs (AMD EPYC).", "vdW-DF2 single point, 2 runs (90 atoms): 233 to 234 s each on 16 vCPUs (Intel Xeon)."]}